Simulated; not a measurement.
{"formula": "ZnGeSe2", "space_group": "P3m1", "property": "spin–orbit splittings at the band edges", "method": {"name": "r²SCAN with spin–orbit coupling", "program": "dft", "known_error": "In our tests on 11 semiconductors with no atom heavier than tellurium, r²SCAN's split-off energies were typically 5% under the measured ones (in Carrier and Wei, arXiv:cond-mat/0403409), while its gaps are usually too narrow, and its spin splittings have had only one test against measurement (Sakano et al., arXiv:1205.3005)."}, "notes": ["The bands, and so the gap, were made self-consistent with spin–orbit coupling, with no atom moved.", "Coordinates of k are in the reciprocal axes of the conventional cell.", "The remaining notes are on the crystal's structure and ground state.", "The gap in r²SCAN+rVV10 is typically 20 to 30% too narrow, by our tests."], "values": {"r²SCAN_gap_without_the_coupling_eV": 1.33, "r²SCAN_gap_with_the_coupling_eV": 1.26, "valence_top_at": "near k = (0.06, 0.06, 0.5)", "conduction_bottom_at": "Γ", "valence_spin_splitting_meV": 110, "conduction_spin_splitting_meV": 0, "conduction_spin_splitting_coefficient_α_eV_Å": 0.13}, "structure": {"cell": {"a": 3.956, "c": 6.824}, "sites": [["Zn", "1a", 0, 0, 0], ["Ge", "1b", "1/3", "2/3", 0.4452], ["Se", "1a", 0, 0, 0.6378], ["Se", "1c", "2/3", "1/3", 0.1261]], "relaxed_in": "r²SCAN+rVV10", "starting_structure": "a calculated one from the Alexandria database"}, "ground_state": {"method": "r²SCAN+rVV10", "program": "dft", "energy_above_hull_meV_per_atom": 82, "magnetic_order": "none"}, "notes_on_the_results": {"notes": ["Without the coupling, neither edge is a threefold level that lies clear of the other bands, so no split-off energy is given.", "Spins at the valence edge: the band's two branches lie 106 meV apart. The edge lies 0.177 Å⁻¹ from A, where time reversal makes them meet, and 197 meV higher than the band there. That is more than the splitting, so the edge has been moved by something else, and no linear coefficient describes it. Close to A the band's branches part by 2αk, with α of 0.63 eV Å across [0 0 1] and next to nothing along it, which doesn't count as the edge's.", "Spins at the conduction edge: the band's two branches lie within 1 meV of each other. Near Γ they part by 2αk, with a linear coefficient α of 0.13 eV Å across [0 0 1] and next to nothing along it. The spins circle round the point at right angles to k, in Rashba's pattern. Their component along any one axis makes up at most 50% of their squared length, with each direction of k weighted by its splitting squared. Rashba's pattern makes up 100% of the spins' squared length, with the same weights."]}, "run_times": {"this_property": ["r²SCAN single point, 2 runs (4 atoms): 6 s (144 k-points) and 9 s (450 k-points) on 4 vCPUs (AMD EPYC).", "r²SCAN single point with band energies, 3 runs (4 atoms, 144 k-points): from 6 s (bands at 12 k-points) to 8 s (bands at 77 k-points) on 4 vCPUs (AMD EPYC), summing to 21 s.", "r²SCAN+SOC single point with band energies (4 atoms, 144 k-points, with a search for the band edges over many further k-points): 8 s on 16 vCPUs (AMD EPYC).", "Together these used 4.5 vCPU-minutes."]}}